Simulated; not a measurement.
{"step": "Ni(CH2CHCH2)2* → Ni(CH2CHCH2)(CH2CHCH)* + H*", "covered_by": "H*, 3 in the cell, or 2.6 a nm²", "face": "NiSi(111)", "about": "Part of a network of reactions for the thermal atomic layer deposition of NiSi on itself. The slab was cut from the crystal at rev-vdW-DF2's lattice (a = 5.156, b = 3.364, c = 5.600 Å), and is 8.2 Å thick, with its lowest 57% of atoms held and Ni and Si outermost. In rev-vdW-DF2 it had the lowest surface energy, by only 1 to 3%, of 39 endings of 9 low-index faces that aren't polar, each in its smallest cell, at chemical potentials midway between those of the film's equilibria with its two neighbouring solids. In rev-vdW-DF2's tests of this slab with Cl, CO and an adatom, a finer k-mesh than the energies' moved an energy of adsorption by up to 0.01 eV (0.8%), a wider cell (where the site was the same) by 0.009 eV (0.7%), and more held layers by 0.03 eV (2.3%), where the percentages are of those energies' mean size.", "method": "Plane-wave PAW DFT in our DFT code. rev-vdW-DF2 made the structures and vibrations, from starts that learned potentials proposed, and r²SCAN+rVV10, optB88-vdW and RPBE are single points on those structures. optB88-vdW is close kin to rev-vdW-DF2, so their agreement shows little. RPBE has no dispersion, so it binds large fragments too weakly, to the slab and to each other. A star marks what is adsorbed. Energies are electronic, with no zero-point energy unless they say so. PET-MAD ran with D3 dispersion. The slab is Ni42Si48, with its lowest 51 atoms held, in a cell of 1.16 nm² by 25 Å, with a dipole correction. Its k-mesh is 2×2 shifted for structures and 3×3 shifted for energies, which are extrapolated from a Gaussian smearing of 0.2 eV. Each energy had a search for lower electronic states. rev-vdW-DF2's also tested for a magnet, and the other methods have spin only where it found one. In a bond or a structure the slab's atoms are marked (s) and the layer's (l), and z is from the slab's highest atom under the layer alone. Atoms count as bonded within 1.22 times the sum of their covalent radii plus 0.1 Å, and hollows of different stacking aren't told apart. Wavenumbers are with the slab held still, so by the reduced mass the stretch of a bond to one of its atoms is too low, by up to about half where that atom is much the lighter. The layer is held still too, so the stretch of a heavy atom's bond to one of its light atoms can be several times too low. The layer's copies are spectators, and whatever the equation names is added to them. Every structure has that same count, which stay whole on the slab but are arranged anew, and its energy is taken against the layer alone, as its own search arranged it, which needn't be the lowest way. What is added can squeeze the spectators into the rest of a small cell, which can cost more than on a wide face at this coverage. Only a metal atom that is added, bare or in a complex, may bond to spectators, and not if one of its ligands is their like. Any other bond to one counts as another species, and so as another step. Whether such a layer would form, or last at a process's temperature, isn't tested here. Each reactant and product is at its lowest found, in a cell of its own with the whole layer. But Ni(CH2CHCH2)2* was sought by landing the free molecule, so a lower form may lie behind a barrier. A path may pass through such a form, and the values still count from the given one.", "the_layer_alone_in_rev-vdW-DF2": {"copies_by_their_bonds": {"H to 1 Si": 3}}, "search": "The learned potential PET-MAD began 18 scans and 40 guesses with the bonds half made, tried tops in 64 further arrangements of the spectators, and refined the lowest. DFT tried 3 of its lowest paths, and a lower one may exist. Moves between sites, of the spectators too, are taken to be faster than the step.", "known_errors": ["Against 15 barriers of small molecules on Ru, Rh, Ir and NiAl, derived from measurements (three are those of functionals that match molecular beams, one of them RPBE), the mean absolute error was 0.41 eV (46% of the mean size) in rev-vdW-DF2, 0.50 (55%) in r²SCAN+rVV10, 0.35 (39%) in optB88-vdW and 0.16 (18%) in RPBE. On average rev-vdW-DF2 put the 7 from the gas 0.56 eV (77%) too low, the 5 splittings on the surface 0.29 eV (31%) too low and the 3 recombinations 0.28 eV (22%) too high. In rev-vdW-DF2, 29 differences between them of over 0.2 eV (0.87 on average) were 58% off, and 86% had the right sign. So rev-vdW-DF2 missed our pass mark (0.2 eV and 25%, with differences under 50% off and 85% right in sign). RPBE met it. Trends between faces are barely tested. No measured case had a halogen, a precursor or a large ligand, or was on Mo or a silicide.", "In all 26 whole reactions that were checked against tabulated enthalpies (of metal halides, carbonyls and RuO₄), all four methods put the way from the gaseous precursor to the film too far uphill, by a mean 1.6 to 1.9 eV a molecule (47% to 57% of the mean size). Their spread doesn't show this error, and how it's shared among the steps is unknown.", "That check is of clean faces. Among spectators only two values were checked, water's binding among O on Ru and CO's barrier to burning among O on Rh (with 0.44 of a layer, against the measured 0.5), and the mean absolute error was 0.18 eV (20% of the mean size) in rev-vdW-DF2, 0.33 (37%) in r²SCAN+rVV10, 0.18 (21%) in optB88-vdW and 0.27 (30%) in RPBE. These are too few for a pass.", "A lower arrangement may exist. A fragment that is no step's reactant has seldom had such a start.", "Of 161 random states and tops on covered faces, a search twice as long from another seed found one lower by over 0.1 eV for 29 (18%), by 1.12 eV at most, and only a higher one for 25. It found one for 1 of the 2 that had none.", "In 14 random cases with no spin in the narrower cells, VASP's r²SCAN+rVV10 gave the saddles' heights over their two ends within 0.008 eV of this program's on average (1.0% of their mean size), and 0.04 eV at worst."], "outcome": "The top is a saddle that was converged on DFT's forces, with a negative curvature along its mode. DFT relaxations from its two sides gave the structures before and after it. Those could stop at 0.05 eV/Å, so either may be a shelf and no true minimum.", "top_above_the_reactants_eV": {"covered": {"rev-vdW-DF2": 0.88, "r²SCAN+rVV10": 0.82, "optB88-vdW": 1.02, "RPBE": 1.04, "range": "0.22 eV, 23% of their mean size (0.20 eV without RPBE)"}, "clean": {"rev-vdW-DF2": 1.21, "r²SCAN+rVV10": 1.24, "optB88-vdW": 1.21, "RPBE": 1.26}}, "top_above_the_free_molecule_eV": {"covered": {"rev-vdW-DF2": -1.44, "r²SCAN+rVV10": -1.76, "optB88-vdW": -1.34, "RPBE": 0.37, "range": "2.13 eV, 174% of their mean size (0.42 eV without RPBE)", "signs": "differ, but only by RPBE's"}, "clean": {"rev-vdW-DF2": -1.99, "r²SCAN+rVV10": -2.32, "optB88-vdW": -2.04, "RPBE": -0.53}}, "rise_of_the_top_from_the_clean_face_eV": {"rev-vdW-DF2": 0.56, "r²SCAN+rVV10": 0.56, "optB88-vdW": 0.7, "RPBE": 0.9, "range": "0.34 eV, 50% of their mean size (0.14 eV without RPBE)", "signs": "agree"}, "entrance": "PET-MAD pressed the molecule through the layer onto the slab and lifted it off in several ways, and DFT relaxed only the highest point of the lowest one or two, with the height of its centre held and springs that keep its bonds from stretching far, which can raise it. A point whose layer then moved by over 0.8 Å is passed over, so the easiest way in may be lower. It lay 3.8 Å from the slab, and at -0.28 eV against the free molecule in rev-vdW-DF2. So no clear barrier over the gas was seen, but the potential may hide one further in.", "rates": {"about": "By transition-state theory, at kT/h over the highest in free energy of the top and the two sides, with no tunnelling, diffusion or count of equivalent paths. Where two fragments meet, a constant is per site, and is to be multiplied by both coverages. The adsorbate's atoms vibrate harmonically on a rigid slab, with imaginary modes and those under 50 cm⁻¹ raised to that, which understates the entropy of what is loosely bound. They leave out the layer's own vibrations and the entropy of its arrangements. The products apart have no energy here, so no rise to them is counted.", "°C": [200, 300, 400], "forward": {"rev-vdW-DF2_zero_point_change_to_the_top_eV": -0.19, "rev-vdW-DF2_prefactor_over_the_top_at_300_°C_per_s": "2.4e+12", "log10_rate_constant_per_s": {"rev-vdW-DF2": [5.0, 6.3, 7.3], "r²SCAN+rVV10": [5.7, 6.9, 7.8], "optB88-vdW": [3.5, 5.1, 6.2], "RPBE": [3.3, 4.9, 6.0], "range": [2.4, 2.0, 1.8], "range_without_RPBE": [2.2, 1.8, 1.6]}}, "from_the_gas": {"about": "Of an ideal gas that is trapped at every collision, and then either leaves or takes this step, on 15 sites a nm². It assumes a free way to where the path begins, which may be a ready hole in the layer, so the real chance may be orders of magnitude lower.", "collisions_per_site_and_s_at_10_Pa": [6800.0, 6200.0, 5700.0], "log10_chance_per_collision_if_the_way_in_is_free": {"rev-vdW-DF2": [0.0, 0.0, 0.0], "r²SCAN+rVV10": [0.0, 0.0, 0.0], "optB88-vdW": [0.0, 0.0, 0.0], "RPBE": [-8.8, -8.2, -7.8], "range": [8.8, 8.2, 7.8], "range_without_RPBE": [0.0, 0.0, 0.0]}}}, "in_rev-vdW-DF2": {"apart": {"Ni(CH2CHCH2)2*": "Ni to 3 Si; C to 1 Si (×2)", "H*": "H to 1 Si"}, "along_the_path": {"before": {"eV_against_the_top_on_the_structures_mesh": -0.67, "parting_C2–H4_Å": 1.09, "bonded": "Ni to 1 Ni and 3 Si; C to 1 Si (×2)"}, "top": {"eV_against_the_top_on_the_structures_mesh": 0.0, "parting_C2–H4_Å": 1.44, "bonded": "Ni to 1 Ni and 3 Si; C to 1 Si (×3); H to 1 Si"}, "after": {"eV_against_the_top_on_the_structures_mesh": -0.76, "parting_C2–H4_Å": 2.59, "bonded": "Ni to 1 Ni and 3 Si; C to 1 Si (×3); H to 1 Si"}}, "at_the_top": {"bonds_to_the_slab_Å": {"Ni1–Si(s)": [2.24, 2.34, 2.78], "Ni1–Ni(s)": [2.74], "C2–Si(s)": [1.98], "H4–Si(s)": [1.76], "C7–Si(s)": [1.93], "C15–Si(s)": [1.97]}, "own_bonds_Å": {"Ni1–C2": 2.17, "Ni1–C5": 2.12, "C2–C5": 1.41, "C5–C7": 1.5, "Ni1–C10": 2.09, "Ni1–C13": 2.25, "C10–C13": 1.39, "C13–C15": 1.49}, "bader_charge_e": -1.88, "bader_charges_e": {"Ni1": 0.1, "C2": -0.65, "C5": -0.09, "C7": -0.61, "C10": -0.12, "C13": -0.06, "C15": -0.57}, "work_function_eV": {"the_layer_alone": 4.91, "with_it": 4.02}, "wavenumbers_cm-1": "1220i 74 113 138 144 180 194 218 235 265 302 350 371 400 439 496 504 554 674 690 703 784 875 881 894 915 928 936 1036 1067 1075 1094 1106 1169 1177 1251 1261 1359 1370 1390 1395 1495 2793 2932 2959 2975 2981 2999 3008 3080 3099", "to_the_nearest_spectators_Å": ["H12–H(l) 2.70", "H16–H(l) 2.72", "H17–H(l) 3.35"], "structure_Å": "Ni1 0.00 0.00 1.01; C2 -0.36 -2.04 1.64; H3 -1.28 -2.16 2.23; H4 0.07 -3.31 1.10; C5 0.73 -1.48 2.33; H6 0.58 -1.28 3.40; C7 2.16 -1.59 1.88; H8 2.54 -2.63 2.02; H9 2.83 -0.94 2.47; C10 -0.28 1.52 2.41; H11 -0.88 0.96 3.14; H12 -0.76 2.42 2.00; C13 1.10 1.39 2.39; H14 1.55 0.66 3.07; C15 2.07 2.37 1.81; H16 1.74 3.40 1.97; H17 3.05 2.25 2.31; Si(s) -0.61 1.44 -0.60; Si(s) -0.86 -1.77 -0.26; Ni(s) -2.39 -0.11 -0.32; Si(s) 2.34 -1.12 0.02; Si(s) 0.80 -4.17 -0.25; Si(s) 2.50 2.21 -0.10; H(l) -3.40 2.24 1.45; H(l) 3.70 5.23 1.47; H(l) 5.95 2.34 0.62"}}, "notes": ["The two faces' tops are bound in unlike ways, so their difference includes a change of path."], "run_times": ["a search for a fragment's layers with the learned potential PET-MAD (117 atoms): 1,780 s on 16 vCPUs (AMD EPYC).", "anneals by molecular dynamics, and relaxations with a learned potential, and not DFT (93 atoms): 86 s on one shared H100.", "relaxations with a learned potential, and not DFT (93 atoms): 1 s on one shared H100.", "rev-vdW-DF2 relaxation of a slab in our DFT code, 5 runs (93 atoms): 55 to 66 s each on 16 vCPUs (AMD EPYC).", "rev-vdW-DF2 single point on a slab in our DFT code, with a search for lower electronic states, 4 runs (93 to 110 atoms): 27 to 318 s each on 16 vCPUs (AMD EPYC).", "a search for a fragment's poses with the learned potential PET-MAD (107 atoms): 1,981 s on 16 vCPUs (AMD EPYC).", "a search for a step's saddles with the learned potential PET-MAD, 2 runs (107 to 110 atoms): 958 to 1,349 s each on 16 vCPUs (AMD EPYC).", "a search for a fragment's poses among spectators with the learned potential PET-MAD (110 atoms): 849 s on 16 vCPUs (Intel Xeon).", "rev-vdW-DF2 search for a saddle and its ends in our DFT code, with the learned potential PET-MAD choosing the steps (110 atoms): 954 s on 16 vCPUs (AMD EPYC).", "r²SCAN+rVV10 single point on a slab in our DFT code, with a search for lower electronic states, 2 runs (93 to 110 atoms): 229 to 254 s each on 16 vCPUs (Intel Xeon).", "optB88-vdW single point on a slab in our DFT code, with a search for lower electronic states, 2 runs (93 to 110 atoms): 54 to 107 s each on 16 vCPUs (AMD EPYC, Intel Xeon).", "RPBE single point on a slab in our DFT code, with a search for lower electronic states, 2 runs (93 to 110 atoms): 48 to 58 s each on 16 vCPUs (AMD EPYC, Intel Xeon).", "rev-vdW-DF2 force constants of an adsorbate by finite differences in our DFT code, 3 runs (110 atoms): 663 to 947 s each on 16 vCPUs (AMD EPYC, Intel Xeon)."]}